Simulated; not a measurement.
{"series": "Binding of H₃SiO₄⁻, to give Cu(II) with n × silicate, at a net charge of +2 − n", "what_changes": "the number of ligands, n", "about": "These values are gathered from the members' own records, and the series may have further members that aren't given here. A pair of members is compared in the methods that have both. The methods disagree on it if two put it in opposite orders, each by more than any stated margin, and it's otherwise too close to tell if one is within that margin. Signs are counted likewise. A percentage is null where the mean size is within the margin. Agreement between methods doesn't show that they're right.", "quantities": [{"quantity": "log₁₀ K of binding, with 12 outer waters", "methods_and_checks": ["Single points in def2-TZVPD and SMD water, with any CCSD(T) in a local approximation (DLPNO) and near its basis limit, on B3LYP-D4's structures and vibrations of the lowest forms that a learned potential proposed, at 25 °C. Any CCSD(T) has ωB97M-V's outer waters. All methods share their arrangements, which scatter by about 6 kJ/mol a solute, so small differences between members may be chance. Against 553 binding constants that were measured, or follow from measured constants, ωB97M-V's values with 12 outer waters were 2.5 powers of ten off on average (50% of their mean size), with a mean error of +1.8. The other methods' average misses were: PBE0-D3(BJ) 3.3, r²SCAN-D4 2.9, CCSD(T) 2.5 (on 131). Between like-charged cases that differ only in the ion or the ligand, the 2741 changes were off by 67% of their measured mean size, and 92% of the 1754 of a power of ten or more had the right sign. Within one oxidation state, the 2708 changes were off by 67% of their measured mean size, and 92% of the 1736 of a power of ten or more had the right sign. The check of ωB97M-V, whose marks were 2 powers of ten, 50% and 85%, was missed."]}, {"quantity": "log₁₀ K of binding, with no outer waters", "methods_and_checks": ["Single points in def2-TZVPD and SMD water, with any CCSD(T) in a local approximation (DLPNO) and near its basis limit, on B3LYP-D4's structures and vibrations of the lowest forms that a learned potential proposed, at 25 °C. Each species' form was chosen by ωB97M-V, allowing for outer waters, and so needn't be its lowest without them, or in another method. Against 553 binding constants that were measured, or follow from measured constants, ωB97M-V's values with no outer waters were 9.3 powers of ten off on average (185% of their mean size), with a mean error of +9.3. The other methods' average misses were: PBE0-D3(BJ) 10.0, r²SCAN-D4 10.1, LC-ωPBE-D3(BJ) 10.4, CCSD(T) 9.1 (on 188). Between like-charged cases that differ only in the ion or the ligand, the 2741 changes were off by 121% of their measured mean size, and 93% of the 1754 of a power of ten or more had the right sign. Within one oxidation state, the 2708 changes were off by 120% of their measured mean size, and 93% of the 1736 of a power of ten or more had the right sign. The check of ωB97M-V, whose marks were 2 powers of ten, 50% and 85%, was missed."], "members": [{"member": "n = 1", "note": "[Cu(H₂O)₆]²⁺ + H₃SiO₄⁻ ⇌ [Cu(H₃SiO₄)(H₂O)₅]⁺ + H₂O.", "ωB97M-V": 12.2, "PBE0-D3(BJ)": 13.0, "r²SCAN-D4": 13.7, "LC-ωPBE-D3(BJ)": 12.8}, {"member": "n = 2", "note": "[Cu(H₃SiO₄)(H₂O)₅]⁺ + H₃SiO₄⁻ ⇌ [Cu(H₃SiO₄)₂(H₂O)₄] + H₂O.", "ωB97M-V": 8.8, "PBE0-D3(BJ)": 9.1, "r²SCAN-D4": 9.4, "LC-ωPBE-D3(BJ)": 9.2}], "agreement": {"margin": 0.5, "all methods": {"on_each_member's_sign": {"agree": 2, "disagree": 0}, "on_each_pair's_order": {"agree": 1, "disagree": 0}}, "PBE0-D3(BJ) against ωB97M-V": {"on_each_member's_sign": {"agree": 2, "disagree": 0}, "on_each_pair's_order": {"agree": 1, "disagree": 0}, "mean_difference": 0.55, "mean_absolute_difference_as_percent_of_the_mean_size": 5.2, "mean_absolute_difference_in_changes_between_members_as_percent_of_their_mean_size": 14.7}, "r²SCAN-D4 against ωB97M-V": {"on_each_member's_sign": {"agree": 2, "disagree": 0}, "on_each_pair's_order": {"agree": 1, "disagree": 0}, "mean_difference": 1.05, "mean_absolute_difference_as_percent_of_the_mean_size": 10.0, "mean_absolute_difference_in_changes_between_members_as_percent_of_their_mean_size": 26.5}, "LC-ωPBE-D3(BJ) against ωB97M-V": {"on_each_member's_sign": {"agree": 2, "disagree": 0}, "on_each_pair's_order": {"agree": 1, "disagree": 0}, "mean_difference": 0.5, "mean_absolute_difference_as_percent_of_the_mean_size": 4.8, "mean_absolute_difference_in_changes_between_members_as_percent_of_their_mean_size": 5.9}}}, {"quantity": "the product's shortest bond from the centre to that ligand, in Å", "methods_and_checks": ["B3LYP-D4 in C-PCM water, with no outer waters. Each species' form was chosen by ωB97M-V, allowing for outer waters, and so needn't be its lowest without them, or in another method."], "members": [{"member": "n = 1", "note": "In [Cu(H₃SiO₄)(H₂O)₅]⁺.", "B3LYP-D4": 1.913}, {"member": "n = 2", "note": "In [Cu(H₃SiO₄)₂(H₂O)₄].", "B3LYP-D4": 1.92}]}]}